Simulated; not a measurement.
{"formula": "V6W5Cr", "space_group": "Immm", "property": "orbital make-up of the electronic states", "method": {"name": "r²SCAN, with Löwdin's projections of the states", "program": "our DFT code", "known_error": "In our tests on 61 crystals, our DFT code and VASP agreed within 0.05 eV on a centre and 1 point on a share nine times in ten, but another choice of orbitals often changes a share by 10 to 60% of itself, and typically moves a centre by 0.1 eV, or by 0.3 for an early metal's d and 0.7 for a metal's p."}, "notes": ["Our DFT code projects the states on free atoms' orbitals, made orthogonal by Löwdin's method, and our own script averages over energy, so counts and shares are approximate.", "A shell's centre is the mean energy of the middle 80% of its filled states, over all its element's atoms, and its marks are the means around their 10% and 90% points. Its count includes its share of the bonds, so a formally empty shell has one too.", "Energies are from the Fermi level, and states are counted down to −17 eV. A shell may have gaps between its marks, so its centre is a mean and needn't be a level. Weight in a distant band can pull a mark far out, and the centre too.", "Densities of states are of both spins, and are converged to about 5%, except beside narrow peaks and in dips. Those at the Fermi level are averaged over about 0.1 eV, so beside a steep edge they take in its tail.", "The rest of the states lies in shells that aren't named, such as most elements' outer s, or in no orbital, as between the atoms. Most metals' empty p shells aren't projected on, so their neighbours' counts and shares take in part of that weight.", "These states are calculated without spin–orbit coupling, which would split W 5d.", "The remaining notes are on the crystal's structure and ground state.", "r²SCAN puts the magnetic metals Cr, Fe and Co too low in energy beside many of their compounds, so one that has been made can seem unstable, most of all where that element is among its competing phases.", "r²SCAN can give a metal moments that are too large, or that the real one lacks, and can choose the wrong order."], "structure": {"cell": {"a": 4.309, "b": 6.098, "c": 12.953}, "sites": [["V", "4g", 0, 0.2523, 0], ["V", "8l", 0, 0.2494, 0.3342], ["W", "2b", 0, 0.5, 0.5], ["W", "4i", 0, 0, 0.1667], ["W", "4j", 0.5, 0, 0.3351], ["Cr", "2c", 0.5, 0.5, 0]], "relaxed_in": "r²SCAN", "starting_structure": "a calculated one from the Alexandria database"}, "values": {"filled_shells": {"V 3d": {"electrons_per_atom": 3.9, "centre_eV": -1.63, "lower_mark_eV": -3.7, "upper_mark_eV": -0.4}, "W 5d": {"electrons_per_atom": 5.1, "centre_eV": -2.21, "lower_mark_eV": -4.0, "upper_mark_eV": -0.6}, "Cr 3d": {"electrons_per_atom": 5.1, "centre_eV": -1.72, "lower_mark_eV": -3.4, "upper_mark_eV": -0.4}}, "states_at_the_fermi_level_per_eV_per_atom": 0.76, "mean_states_per_eV_per_atom_in_ranges_from_the_fermi_level": {"−1.5 to 0 eV": 1.4, "−0.3 to 0 eV": 1.04, "0 to 0.3 eV": 0.59, "0 to 1.5 eV": 0.58}, "shares_at_the_fermi_level_percent": {"V 3d": 48, "W 5d": 25, "Cr 3d": 10, "the rest": 16}, "states_at_the_fermi_level_per_eV_per_atom_of_its_element": {"V 3d": 0.74, "W 5d": 0.47, "Cr 3d": 0.89}}, "ground_state": {"method": "r²SCAN", "program": "our DFT code", "energy_above_hull_meV_per_atom": 28, "magnetic_order": "antiferromagnetic"}, "notes_on_the_results": {"notes": ["Within 1.5 eV of the Fermi level the density of states, per eV and atom and averaged over about 0.1 eV, is highest (1.73) at −0.65 eV. It stays above half of that from −2.48 to −0.08 eV, which reaches beyond those 1.5 eV. Within 1.5 eV of the Fermi level it is lowest (0.41) at +0.50 eV."]}, "run_times": {"this_property": ["Our DFT code, r²SCAN single point with density of states (24 atoms, 144 k-points, 825-point k-mesh for the density of states, spin-polarised): 3.5 min on 16 vCPUs (AMD EPYC)."]}}